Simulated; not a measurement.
{"material": "amorphous SiO₂/largely crystalline HfO₂ with an oxide layer of 75% Ba and 25% Ge", "family": "dipole layers between amorphous silica and largely crystalline hafnia", "design": {"dopant": "Ba", "codopant": "Ge", "share": 25}, "added_cations_1e14_per_cm2": {"Ba": 5.44, "Ge": 1.81}, "method": "Learned potentials made this structure. NEP89 quenched the two films, and PET-MAD relaxed them, and then, with every mass set to 25 u, melted the middle of the stack at 5000 K, held it at 3200 K for 4.5 ps, cooled it to 1400 K in 9 ps and then to 100 K, and relaxed it. r²SCAN at 500 eV (PAW, Γ point, dipole correction) then relaxed it for up to 12 steps, towards 0.12 eV/Å. Atoms tagged 0 stayed where the potentials put them, and those tagged 2 moved as one body. The undoped stacks' and crystalline oxides' values were calculated beforehand in the DFT code, with the same PAW files. A threshold shift is the vacuum step of a blank, which is the same stack with a layer of HfO₂, less this stack's.", "check_against_measurements": "This method missed its check: for six elements, differences between mean shifts were 0.32 V off, where 0.25 was allowed and predicting no change gives 0.44. That supports a large change's direction, and not its size. The other quantities are unchecked. No measured shift was compared for Ba. No measured shift was compared for Ge.", "limits": "There is no silicon channel, gate metal or fixed charge, and the layer was put at the interface by hand. The potentials have no explicit long-range electrostatics. PET-MAD's energies favour large dipoles more than r²SCAN's do, so it probably exaggerates differences between layers. The slab's free faces can set its gap. The melt's height is fixed by an assumed volume for each oxide, which the added thickness mostly repeats.", "note": "This is one small glass. Its step scatters from glass to glass by 0.6 to 1.2 V, depending on the layer, so only the mean of many is a prediction. A state's shares are as the DFT code divides it among the atoms, and another division would give other shares.", "zero_of_the_shifts": "The blank only adds HfO₂ to HfO₂, which should shift nothing, yet its vacuum step lies 0.26 ± 0.05 V from that of the stack with no layer, for an unknown cause. So the zero of these shifts is unsure by about that much, and those from the blank were mostly more negative than the measured ones.", "threshold_shift_of_all_cells_V": {"mean": -1.152, "standard_error": 0.093, "cells": 126, "mean_from_the_stack_with_no_layer": -0.889}, "r2SCAN": {"vacuum_step_hafnia_less_silica_eV": 0.898, "slab_gap_eV": 2.7, "highest_filled_state_shares": {"O": 0.95, "Si": 0.0, "Hf": 0.05, "Ge": 0.0, "Ba": 0.0}, "lowest_empty_state_shares": {"O": 0.68, "Si": 0.24, "Hf": 0.01, "Ge": 0.0, "Ba": 0.07}, "threshold_shift_V": -1.989, "largest_force_left_eV_per_angstrom": 0.118, "dopants": {"Ba": {"effective_coordination_number": 5.09, "oxygen_bond_angstrom": 2.68, "share_of_its_oxygens_on_Si": 0.38, "share_of_its_oxygens_on_Hf": 0.58}, "Ge": {"effective_coordination_number": 3.96, "oxygen_bond_angstrom": 1.759, "share_of_its_oxygens_on_Si": 0.12, "share_of_its_oxygens_on_Hf": 0.75}}, "Si_O_Si_bridges": 45, "oxygens_on_one_Si": 6, "O_O_bonds": 0}, "structure_from_the_learned_potentials": {"cell_angstrom": [10.5, 10.5, 30.0], "elements": "O O O Si O O Si Si O O O O O O Si O O Si Si O O O Si O O Si Si Si Si O O O Si Si O O O O O O O O O Si O Si O O O O O O Si Si Si O Si O Si O Si O O Si O Si Si O O O O O O O Hf Hf O O O Hf O O O Hf O Hf Hf O O O O Hf O Hf O O Hf O Hf O Hf O O Hf O Hf O O O O O O Hf O O O O Hf Hf Hf O O O O O Hf O Hf O O O Hf Hf Hf O O Hf O Hf O O O O O Ge O O O O Ge O Ba O Ba O Ba Ba O Ba O Ba O", "tags": "010101000100110001111001111100000010100001110011001100111000000011110011212111122111122221111111211112222122122221112211222111121211211221221121111111111111111111", "positions_angstrom": [[1.491, 1.993, 8.983], [2.298, 4.024, 10.569], [9.067, 2.102, 5.478], [3.7, 0.758, 11.358], [9.126, 8.83, 7.635], [2.27, 6.149, 12.166], [10.117, 4.784, 8.359], [3.852, 3.66, 6.646], [1.049, 8.034, 7.702], [5.674, 8.438, 9.656], [8.272, 7.332, 5.635], [5.706, 0.946, 8.204], [7.673, 2.304, 9.735], [0.397, 10.115, 9.149], [5.2, 6.271, 7.261], [8.322, 10.027, 5.44], [3.523, 3.583, 8.207], [0.896, 0.858, 10.001], [1.895, 4.599, 12.069], [2.693, 3.72, 13.167], [8.736, 6.156, 11.75], [2.605, 4.09, 5.734], [10.39, 8.672, 8.638], [2.116, 0.339, 11.009], [0.333, 4.488, 12.424], [9.056, 2.869, 10.459], [6.329, 9.31, 10.817], [9.254, 4.845, 12.628], [1.323, 4.971, 6.109], [8.034, 4.657, 5.831], [4.728, 7.453, 6.255], [4.507, 6.543, 8.708], [7.152, 0.854, 8.956], [3.943, 8.838, 6.551], [3.185, 7.966, 10.591], [4.949, 4.838, 6.557], [9.819, 4.249, 9.863], [9.481, 3.463, 7.655], [6.614, 1.457, 5.759], [8.233, 0.871, 7.737], [0.058, 4.29, 5.369], [7.369, 10.31, 10.104], [3.62, 1.291, 12.876], [4.157, 7.994, 9.333], [1.112, 4.947, 7.737], [1.286, 8.006, 6.089], [10.136, 1.654, 10.712], [4.908, 6.631, 12.131], [4.82, 10.1, 6.124], [6.773, 6.34, 7.522], [8.493, 3.537, 11.855], [9.733, 7.936, 9.984], [9.26, 3.594, 6.038], [5.319, 1.043, 6.614], [2.774, 2.911, 9.477], [3.298, 8.372, 13.272], [3.956, 2.76, 13.559], [9.29, 6.03, 7.72], [9.034, 8.709, 6.011], [0.013, 8.662, 5.361], [8.076, 6.075, 6.638], [2.578, 8.879, 5.701], [1.52, 6.485, 5.612], [8.101, 0.973, 6.114], [4.372, 7.718, 16.919], [3.44, 7.292, 12.103], [9.031, 7.789, 11.515], [9.913, 8.404, 12.656], [3.565, 8.89, 8.13], [4.25, 2.17, 6.218], [5.018, 10.228, 11.348], [7.387, 8.386, 11.656], [6.849, 5.418, 23.932], [9.779, 3.622, 19.6], [4.137, 5.655, 24.032], [4.151, 9.575, 20.27], [2.546, 3.119, 17.532], [5.286, 9.651, 18.259], [0.637, 1.427, 18.754], [4.253, 1.752, 24.072], [8.161, 0.303, 24.074], [2.982, 5.866, 19.147], [4.276, 3.408, 19.858], [9.25, 8.032, 20.235], [10.218, 8.086, 18.435], [6.918, 7.345, 23.246], [1.354, 3.611, 22.463], [5.215, 7.368, 24.465], [10.434, 3.535, 24.052], [0.748, 7.088, 20.744], [9.821, 10.09, 19.883], [0.556, 5.354, 19.642], [2.619, 0.73, 20.731], [2.74, 6.369, 17.227], [8.254, 1.398, 21.722], [0.891, 5.402, 17.626], [9.511, 9.125, 23.867], [1.73, 3.838, 20.502], [4.756, 5.366, 20.016], [1.836, 7.986, 16.453], [9.458, 1.61, 20.062], [7.977, 8.103, 24.639], [8.264, 6.228, 22.101], [9.127, 5.154, 23.626], [5.644, 2.001, 22.639], [2.678, 2.266, 19.425], [2.667, 2.161, 22.99], [4.847, 5.442, 22.217], [7.5, 8.331, 19.519], [2.282, 5.067, 23.469], [2.931, 0.044, 24.231], [8.436, 9.058, 22.157], [6.339, 3.923, 22.484], [4.802, 7.619, 19.953], [3.156, 9.197, 21.972], [9.617, 10.104, 16.507], [10.21, 6.814, 24.112], [4.126, 8.982, 23.702], [6.094, 7.758, 18.304], [3.371, 9.565, 17.244], [4.584, 3.702, 24.546], [5.445, 0.062, 24.192], [7.972, 3.342, 23.53], [7.352, 10.111, 14.548], [9.083, 6.002, 19.349], [7.931, 4.338, 18.933], [5.539, 2.923, 17.313], [9.338, 1.847, 23.409], [7.319, 8.224, 16.615], [0.159, 0.397, 24.019], [5.729, 0.353, 20.526], [5.93, 1.204, 18.591], [6.781, 0.162, 22.566], [0.487, 9.851, 18.075], [7.706, 2.182, 19.168], [2.83, 7.395, 23.928], [1.64, 0.265, 22.498], [6.13, 5.702, 18.545], [1.246, 6.872, 22.72], [5.751, 8.816, 22.299], [0.256, 1.83, 21.826], [0.039, 5.117, 22.07], [0.788, 8.841, 22.835], [7.094, 0.694, 17.043], [7.875, 9.887, 16.175], [8.408, 4.175, 17.035], [5.368, 3.335, 13.097], [1.823, 0.107, 16.552], [6.658, 4.32, 20.631], [4.003, 3.402, 16.64], [3.938, 2.419, 15.148], [7.112, 2.784, 15.131], [3.868, 0.976, 18.366], [0.241, 2.838, 16.649], [2.476, 9.194, 18.901], [1.136, 9.446, 14.146], [5.984, 4.693, 11.048], [8.807, 4.86, 14.144], [9.443, 6.574, 16.429], [3.912, 1.993, 10.274], [5.801, 8.014, 14.256], [3.802, 5.064, 16.124]]}, "structure_after_r2SCAN": {"cell_angstrom": [10.5, 10.5, 30.0], "elements": "O O O Si O O Si Si O O O O O O Si O O Si Si O O O Si O O Si Si Si Si O O O Si Si O O O O O O O O O Si O Si O O O O O O Si Si Si O Si O Si O Si O O Si O Si Si O O O O O O O Hf Hf O O O Hf O O O Hf O Hf Hf O O O O Hf O Hf O O Hf O Hf O Hf O O Hf O Hf O O O O O O Hf O O O O Hf Hf Hf O O O O O Hf O Hf O O O Hf Hf Hf O O Hf O Hf O O O O O Ge O O O O Ge O Ba O Ba O Ba Ba O Ba O Ba O", "tags": "010101000100110001111001111100000010100001110011001100111000000011110011212111122111122221111111211112222122122221112211222111121211211221221121111111111111111111", "positions_angstrom": [[1.491, 1.993, 8.983], [2.339, 4.068, 10.498], [9.067, 2.102, 5.478], [3.696, 0.757, 11.368], [9.126, 8.83, 7.635], [2.45, 6.132, 12.166], [10.117, 4.784, 8.359], [3.852, 3.66, 6.646], [1.049, 8.034, 7.702], [5.659, 8.45, 9.604], [8.272, 7.332, 5.635], [5.706, 0.946, 8.204], [7.668, 2.299, 9.716], [0.406, 10.118, 9.144], [5.2, 6.271, 7.261], [8.322, 10.027, 5.44], [3.523, 3.583, 8.207], [0.887, 0.87, 10.005], [1.929, 4.643, 11.988], [2.516, 3.627, 13.09], [8.676, 6.162, 11.64], [2.605, 4.09, 5.734], [10.39, 8.672, 8.638], [2.08, 0.385, 11.058], [0.35, 4.652, 12.202], [9.03, 2.872, 10.453], [6.302, 9.29, 10.801], [9.29, 4.897, 12.526], [1.323, 4.971, 6.109], [8.034, 4.657, 5.831], [4.728, 7.453, 6.255], [4.507, 6.543, 8.708], [7.152, 0.854, 8.956], [3.943, 8.838, 6.551], [3.08, 7.994, 10.505], [4.949, 4.838, 6.557], [9.796, 4.246, 9.842], [9.481, 3.463, 7.655], [6.614, 1.457, 5.759], [8.233, 0.871, 7.737], [0.058, 4.29, 5.369], [7.339, 10.3, 10.09], [3.733, 1.346, 12.864], [4.137, 7.996, 9.329], [1.112, 4.947, 7.737], [1.286, 8.006, 6.089], [10.116, 1.66, 10.696], [4.937, 7.053, 12.088], [4.82, 10.1, 6.124], [6.773, 6.34, 7.522], [8.502, 3.566, 11.837], [9.747, 7.938, 9.972], [9.26, 3.594, 6.038], [5.319, 1.043, 6.614], [2.789, 2.897, 9.474], [3.056, 8.612, 13.12], [3.944, 2.901, 13.414], [9.29, 6.03, 7.72], [9.034, 8.709, 6.011], [0.013, 8.662, 5.361], [8.076, 6.075, 6.638], [2.578, 8.879, 5.701], [1.52, 6.485, 5.612], [8.101, 0.973, 6.114], [4.226, 8.288, 16.575], [3.376, 7.469, 12.071], [9.003, 7.795, 11.491], [9.847, 8.358, 12.677], [3.565, 8.89, 8.13], [4.25, 2.17, 6.218], [4.99, 10.192, 11.337], [7.385, 8.372, 11.591], [6.656, 6.015, 23.597], [9.601, 4.205, 19.255], [3.944, 6.252, 23.697], [3.984, 10.133, 19.988], [2.404, 3.679, 17.17], [5.121, 10.216, 17.965], [0.477, 2.024, 18.417], [4.06, 2.35, 23.736], [7.968, 0.901, 23.739], [2.864, 6.443, 18.759], [4.085, 3.99, 19.547], [9.077, 8.628, 19.934], [10.02, 8.711, 18.103], [6.725, 7.943, 22.911], [1.162, 4.208, 22.128], [5.022, 7.965, 24.13], [10.242, 4.133, 23.716], [0.577, 7.675, 20.396], [9.691, 10.683, 19.59], [0.357, 5.926, 19.334], [2.467, 1.314, 20.393], [2.598, 6.869, 16.858], [8.067, 1.994, 21.384], [0.738, 5.947, 17.302], [9.318, 9.723, 23.532], [1.552, 4.418, 20.156], [4.592, 5.939, 19.69], [1.664, 8.472, 16.115], [9.296, 2.2, 19.751], [7.784, 8.701, 24.304], [8.071, 6.826, 21.766], [8.934, 5.752, 23.291], [5.451, 2.599, 22.304], [2.501, 2.846, 19.089], [2.474, 2.759, 22.655], [4.654, 6.04, 21.882], [7.345, 8.946, 19.19], [2.09, 5.665, 23.134], [2.739, 0.642, 23.896], [8.243, 9.656, 21.822], [6.146, 4.521, 22.149], [4.639, 8.188, 19.643], [2.945, 9.776, 21.647], [9.498, 10.67, 16.144], [10.017, 7.412, 23.777], [3.933, 9.579, 23.366], [5.935, 8.331, 18.02], [3.238, 10.152, 16.957], [4.391, 4.3, 24.211], [5.252, 0.66, 23.857], [7.779, 3.94, 23.195], [7.221, 10.653, 14.243], [8.907, 6.595, 19.011], [7.74, 4.92, 18.617], [5.457, 3.532, 17.13], [9.145, 2.444, 23.073], [7.184, 8.784, 16.325], [-0.034, 0.995, 23.684], [5.545, 0.934, 20.213], [5.787, 1.756, 18.306], [6.588, 0.76, 22.231], [0.336, 10.455, 17.788], [7.555, 2.746, 18.833], [2.637, 7.993, 23.592], [1.447, 0.863, 22.163], [5.975, 6.291, 18.221], [1.054, 7.47, 22.385], [5.558, 9.414, 21.963], [0.072, 2.436, 21.491], [-0.154, 5.707, 21.709], [0.596, 9.439, 22.5], [6.963, 1.21, 16.755], [7.762, 10.43, 15.869], [8.209, 4.791, 16.728], [5.211, 3.605, 12.761], [1.686, 0.632, 16.222], [6.472, 4.899, 20.298], [3.924, 3.92, 16.39], [4.097, 2.762, 15.01], [6.994, 3.21, 14.974], [3.723, 1.572, 18.006], [0.036, 3.497, 16.335], [2.305, 9.784, 18.58], [0.954, 9.846, 14.022], [6.068, 5.114, 11.026], [8.967, 4.93, 14.061], [9.332, 7.161, 16.146], [3.896, 1.937, 10.232], [5.54, 8.604, 14.202], [3.7, 5.547, 15.756]]}, "run_times": ["melt and quench of 2 cells with the learned potential PET-MAD, 64 runs (162 atoms): 2,371 to 5,927 s each on 4 vCPUs (AMD EPYC, Intel Xeon).", "r²SCAN relaxation, 126 runs (162 atoms): 121 to 983 s each on 16 vCPUs (AMD EPYC, Intel Xeon).", "HSE06 single point, 4 runs (162 atoms): 377 to 1,024 s each on 16 vCPUs (AMD EPYC, Intel Xeon).", "r²SCAN relaxation (162 atoms): 635 s on 16 vCPUs (AMD EPYC)."]}